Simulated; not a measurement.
{"material": "amorphous Co₆₆B₂₀P₁₄", "nominal_atomic_percent": {"B": 20.0, "Co": 66.0, "P": 14.0}, "how_its_cells_were_made": "The learned potential PET-OMat-S 1.0 cooled 4 melts of about 100 atoms (starting temperature 2300 to 2500 K) at 64 to 68 K/ps, with its pressure corrected to DFT's, to 45% of their starting temperature, and then to 300 K in a few ps. VASP, in r²SCAN at one k-point, with collinear spin from a ferromagnetic start, then relaxed each glass's atoms and volume at 0 K. So fast a quench leaves more disorder than a real glass has, and the composition may really crystallise or unmix.", "cell": "Number 3 of 4. One cell's values scatter about the glass's.", "atoms_in_the_cell": {"B": 20, "Co": 66, "P": 14}, "structure": {"method": "A learned potential's quench, relaxed in r²SCAN by VASP.", "cubic_cell_side_angstrom": 9.91, "positions_angstrom": {"B": [[0.7, 0.27, 1.42], [4.63, 1.87, 1.17], [4.89, 0.58, 9.61], [5.88, 4.2, 9.34], [7.35, 5.09, 8.91], [1.83, 8.61, 9.71], [8.76, 2.88, 7.46], [7.38, 5.3, 5.57], [1.74, 1.53, 2.36], [8.6, 8.89, 9.38], [1.99, 1.51, 9.16], [4.17, 1.27, 7.16], [4.01, 6.4, 0.49], [1.2, 6.94, 0.26], [6.27, 4.05, 6.13], [0.7, 4.12, 0.72], [5.71, 1.66, 8.05], [7.7, 6.42, 1.66], [3.44, 5.5, 4.5], [0.42, 2.12, 8.31]], "Co": [[6.02, 5.59, 7.39], [7.26, 8.18, 0.92], [4.58, 3.32, 6.92], [6.93, 3.34, 7.86], [3.68, 6.1, 6.48], [5.79, 2.9, 4.66], [4.67, 8.43, 9.82], [2.72, 7.73, 1.42], [7.41, 5.64, 3.45], [8.55, 9.38, 7.32], [9.74, 1.51, 6.36], [1.78, 9.5, 2.99], [2.93, 0.32, 0.76], [8.55, 3.57, 3.14], [0.76, 7.93, 4.82], [3.43, 0.1, 5.61], [5.93, 0.34, 4.11], [7.45, 7.26, 5.4], [5.96, 6.23, 0.06], [5.45, 5.53, 4.82], [6.77, 9.83, 9.21], [0.03, 8.29, 1.1], [8.62, 7.61, 3.13], [2.22, 1.93, 7.09], [2.98, 9.73, 8.33], [9.7, 5.62, 1.86], [1.19, 6.27, 6.69], [2.36, 5.26, 0.98], [6.26, 2.22, 0.0], [7.17, 7.6, 8.25], [8.57, 5.56, 7.3], [1.67, 5.45, 3.64], [0.2, 7.79, 8.53], [1.77, 1.9, 4.41], [6.48, 2.25, 2.42], [7.29, 4.5, 1.13], [3.16, 7.49, 4.02], [7.13, 1.36, 6.48], [8.57, 6.36, 9.76], [0.73, 5.52, 8.98], [3.82, 1.28, 3.01], [1.15, 9.39, 6.89], [9.03, 3.86, 9.24], [4.74, 4.0, 1.05], [0.41, 2.1, 0.68], [2.75, 7.07, 8.81], [5.27, 9.56, 7.51], [0.55, 0.14, 9.23], [5.95, 7.69, 3.16], [2.78, 2.75, 1.21], [8.21, 3.52, 5.67], [3.61, 3.76, 3.31], [8.41, 9.72, 4.7], [8.51, 0.4, 1.03], [9.37, 5.65, 4.82], [4.24, 5.98, 2.5], [8.42, 1.47, 8.78], [9.68, 1.26, 3.01], [2.5, 4.04, 5.47], [1.8, 3.46, 9.1], [3.89, 2.24, 9.04], [1.05, 3.5, 2.6], [4.96, 7.98, 5.51], [4.05, 4.93, 8.91], [0.47, 3.86, 6.98], [5.61, 0.07, 1.58]], "P": [[2.64, 7.96, 6.13], [4.08, 9.02, 2.75], [0.65, 0.14, 4.82], [4.87, 7.39, 7.88], [7.72, 1.85, 4.3], [5.8, 4.29, 2.92], [3.81, 2.23, 5.13], [7.51, 9.47, 2.73], [9.34, 7.5, 6.46], [2.48, 4.63, 7.5], [0.42, 3.63, 4.74], [8.26, 2.58, 1.09], [6.64, 9.21, 5.92], [1.0, 7.28, 2.81]]}}, "density": {"method": "The volume that VASP's r²SCAN gave after the learned potential's quench.", "known_error": "Against 31 measured amorphous metals it was 3% high on average, and its root-mean-square error in a change was 9%.", "g_per_cm3": 7.75}}